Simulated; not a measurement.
{"formula": "C14H10CdO6", "space_group": "P2/c", "property": "refractive index and optical absorption", "method": {"name": "r²SCAN+rVV10 by independent particles, moved to HSE06's gap, without excitons, local fields, phonons or spin–orbit coupling", "program": "dft", "known_error": "In our tests on 54 crystals with direct gaps over 1.2 eV, it missed the refractive index measured below the gap by 3% on average, while Abbe numbers were about a quarter too high, and absorption near the edge was often only half the measured."}, "notes": ["Local fields would lower the index and the absorption most for light polarised perpendicular to its layers. In our tests on four layered semiconductors, that index less the one within the layers was 0.2 to 0.6 too high, so a large birefringence may be half the real one, and a small one many times too small or of the wrong sign.", "The onsets share the error of HSE06's gap. In our tests on 150 semiconductors to which it gave 1 to 4 eV, HSE06 missed the measured gap by 0.3 eV on average, and was up to about 1 eV too narrow in ionic ones.", "The remaining notes are on the crystal's structure and ground state.", "The gap in r²SCAN+rVV10 is typically 20 to 30% too narrow, by our tests."], "structure": {"cell": {"a": 14.211, "b": 6.393, "c": 6.914, "beta": 101.05}, "sites": [["Cd", "2e", 0, 0.1537, 0.25], ["H", "4g", 0.0357, 0.4019, 0.849], ["H", "4g", 0.1782, 0.4655, 0.124], ["H", "4g", 0.3254, 0.0715, 0.4598], ["H", "4g", 0.334, 0.3607, 0.7476], ["H", "4g", 0.4815, 0.1055, 0.0814], ["C", "4g", 0.15, 0.0743, 0.9695], ["C", "4g", 0.242, 0.1837, 0.0377], ["C", "4g", 0.2446, 0.3858, 0.1152], ["C", "4g", 0.3279, 0.0834, 0.0246], ["C", "4g", 0.3313, 0.4835, 0.1855], ["C", "4g", 0.4148, 0.1811, 0.0925], ["C", "4g", 0.4164, 0.3787, 0.1783], ["O", "2e", 0, 0.5031, 0.25], ["O", "2f", 0.5, 0.4848, 0.25], ["O", "4g", 0.0707, 0.171, 0.966], ["O", "4g", 0.1511, 0.1127, 0.4121]], "relaxed_in": "r²SCAN+rVV10", "starting_structure": "a measured one from the Crystallography Open Database"}, "values": {"refractive_index_at_long_wavelengths": 1.82, "electronic_permittivity": 3.3, "refractive_index_at_589_nm": 1.88, "refractive_index_at_589_nm_by_polarisation": {"at 5° from c": 1.6, "along b": 1.89, "nearly perpendicular to the bc plane": 2.11}, "birefringence_at_long_wavelengths": 0.43, "birefringence_at_589_nm": 0.511, "abbe_number": 17, "onset_of_direct_absorption_at_1_per_μm_eV": 4.08, "onset_above_band_gap_eV": 0.13, "onset_of_direct_absorption_at_10_per_μm_eV": 4.12, "direct_absorption_at_589_nm_per_μm": 0, "efficiency_of_an_ideal_solar_cell_0.5_μm_thick_by_direct_absorption_percent": 0.0}, "ground_state": {"method": "r²SCAN+rVV10", "program": "dft", "energy_above_hull_meV_per_atom": 184, "magnetic_order": "none"}, "notes_on_the_results": {"notes": ["Every transition is moved up by 0.74 eV, which makes the least direct gap 3.95 eV, as in HSE06. That is also its band gap, to within 0.02 eV.", "The transition across r²SCAN+rVV10's least direct gap, at Γ, is forbidden or nearly so: its Kane energy 2|p|²/m is under 0.01 eV. The first transition at that point whose mean Kane energy is 1 eV or more lies 0.17 eV higher.", "Some polarisation reaches 1 per μm at 4.05 eV, and at 4.56 eV all of them do, a spread of 0.51 eV. The first polarisation lies at 40° from a and the last at 32° from c, 29° apart.", "Up to 11 eV, the mean ε₂, smoothed by 0.1 eV, has peaks of 5.2 at 4.2 eV, 3.6 at 5.5 eV, 3.8 at 6.0 eV and 1.4 at 7.9 eV.", "The remaining notes are on the crystal's structure and ground state.", "Its volume ends 7% smaller than in the measured structure from which it began. The calculation leaves out thermal and zero-point expansion."]}, "run_times": {"this_property": ["HSE06 single point with band energies (62 atoms, 12 k-points, bands at 6 k-points): 46 s on 16 vCPUs (Intel Xeon).", "r²SCAN+rVV10 single point with independent-particle optics (62 atoms, 32 k-points, 16-point k-mesh for the optics, 272 bands, k·p interpolation between the k-points): 47 s on 16 vCPUs (AMD EPYC).", "r²SCAN+rVV10 single point with independent-particle optics (62 atoms, 32 k-points, 1 k-point for the optics, 87 empty bands): 49 s on 16 vCPUs (Intel Xeon).", "Together these used 38 vCPU-minutes."]}}